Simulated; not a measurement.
{"formula": "Sc2S3", "space_group": "Fddd", "property": "refractive index and optical absorption", "method": {"name": "r²SCAN by independent particles, moved to HSE06's gap, without excitons, local fields, phonons or spin–orbit coupling", "program": "dft", "known_error": "In our tests on 54 crystals with direct gaps over 1.2 eV, it missed the refractive index measured below the gap by 3% on average, while Abbe numbers were about a quarter too high, and absorption near the edge was often only half the measured."}, "notes": ["The onsets share the error of HSE06's gap. In our tests on 150 semiconductors to which it gave 1 to 4 eV, HSE06 missed the measured gap by 0.3 eV on average, and was up to about 1 eV too narrow in ionic ones.", "The remaining notes are on the crystal's structure and ground state.", "The gap in r²SCAN is typically 20 to 30% too narrow, by our tests."], "values": {"refractive_index_at_long_wavelengths": 2.61, "electronic_permittivity": 6.83, "refractive_index_at_589_nm": 2.87, "birefringence_at_long_wavelengths": 0.014, "birefringence_at_589_nm": 0.006, "abbe_number": null, "onset_of_direct_absorption_at_1_per_μm_eV": 2.8, "onset_above_band_gap_eV": 0.81, "onset_of_direct_absorption_at_10_per_μm_eV": 3.15, "direct_absorption_at_589_nm_per_μm": 0, "efficiency_of_an_ideal_solar_cell_0.5_μm_thick_by_direct_absorption_percent": 6.1}, "structure": {"origin_choice": 2, "cell": {"a": 7.413, "b": 10.42, "c": 22.12}, "sites": [["Sc", "16g", 0.125, 0.125, 0.0414], ["Sc", "16g", 0.125, 0.125, 0.3774], ["S", "16e", 0.3653, 0.125, 0.125], ["S", "32h", 0.1166, 0.3702, 0.2056]], "relaxed_in": "r²SCAN", "starting_structure": "a calculated one from the Materials Project"}, "measured": ["The measured optical gap is 2.53 eV, at an unstated temperature, by diffuse reflectance, on a powder, taken here to be of the form with space group Fddd (Azarapin et al., European Journal of Inorganic Chemistry, 2021).", "A measured optical gap includes the effect of vibrations, which usually narrow it, by as much as 1 eV in the widest gaps. The exciton's binding lowers it too, and only some calculations include that. It can lie above a calculated one where the gap is indirect or forbidden, or where it is read from a Tauc plot, which depends on the kind of transition that is assumed."], "ground_state": {"method": "r²SCAN", "program": "dft", "energy_above_hull_meV_per_atom": 0, "magnetic_order": "none"}, "notes_on_the_results": {"notes": ["Every transition is moved up by 0.61 eV, which makes the least direct gap 2.02 eV, as in HSE06. The band gap in HSE06 is 1.99 eV, and without phonons nothing is absorbed between the two.", "The transition across r²SCAN's least direct gap, at Γ, is forbidden or nearly so: its Kane energy 2|p|²/m is under 0.01 eV. The first transition at that point whose mean Kane energy is 1 eV or more lies 1.00 eV higher.", "Direct absorption that is under 1 per μm, but can still matter in a thick piece, begins at the least direct gap of 2.02 eV.", "Some polarisation reaches 1 per μm at 2.59 eV, and at 2.96 eV all of them do, a spread of 0.36 eV. By axis, it is first reached at 2.59 eV along a, 2.91 eV along b and 2.96 eV along c.", "Up to 9 eV, the mean ε₂, smoothed, has a peak of 11 at 3.5 eV.", "The mean index rises by 0.2784 from 656 to 486 nm, for an Abbe number of 6.7, which doesn't count, since the crystal absorbs at or near those wavelengths.", "Sunlight (AM1.5G) offers 14.9 mA/cm² above the band gap of 1.99 eV, of which a film 500 nm thick on a mirror, with no reflection at its front, absorbs 4.0. With only the radiative loss of a perfect absorber with that gap, a film's efficiency would be 6.1%."]}, "run_times": {"this_property": ["HSE06 single point (20 atoms, 48 k-points): 18 min on 32 vCPUs (AMD EPYC).", "r²SCAN single point with independent-particle optics, 2 runs (20 atoms, 48 k-points): 32 s (1 k-point for the optics, 69 empty bands) and 13 min (121 empty bands) on 4 vCPUs (Intel Xeon).", "Together these used 10 vCPU-hours."]}}